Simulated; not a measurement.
{"formula": "Sr6TiO8", "space_group": "Fm-3m", "property": "point defect", "of": {"defect": "interstitial Sr"}, "method": {"name": "HSE06 supercell at one k-point, with the atoms held where r²SCAN left them after a search in PBEsol, and corrected for its size", "program": "VASP 6.6.1, with our DFT code for the band gap and the permittivities, and pydefect 0.10.1 for the correction"}, "notes": ["Charges from +2 to 0 were calculated, in a supercell of 60 atoms whose images lie 10.0 Å apart. There, at one mean-value k-point, away from Γ, VASP relaxed six defect structures with PBEsol, and then, with r²SCAN, the best at each charge that the defect held. A relaxation stops, often at its first step in the second functional, once it is predicted to gain under 4 meV more in the first or 8 meV in the second, and that gain is counted. One that runs out of steps may have up to 50 meV left. The size correction (after Kumagai and Oba) uses a static permittivity of 21.", "Only its likeliest places were calculated, so a lower one may have been missed. Only the nearest neighbours are listed, so longer bonds may be left out.", "In such a compound of Ti, HSE06's gap may be too wide as well as too narrow, and the levels' depths err with it.", "The remaining notes are on the crystal's structure and ground state.", "In a wide-gap oxide of Ti, V, Nb, Ta, Mo or W, the gap in r²SCAN is typically 0 to 15% below the measured edge of absorption, by our tests."], "caution": "Some of these results are doubtful; see the notes after them.", "structure": {"cell": {"a": 10.024}, "sites": [["Sr", "24d", 0, 0.25, 0.25], ["Ti", "4a", 0, 0, 0], ["O", "8c", 0.25, 0.25, 0.25], ["O", "24e", 0.203, 0, 0]], "relaxed_in": "r²SCAN", "starting_structure": "a guess, made by putting other elements into a structure that a learned potential had relaxed, and scaling its cell"}, "values": {"host_band_gap_eV": 4.75, "stable_charges": [2, 1, 0], "further_charges_may_be_stable": true, "transition_levels": [{"charges": "+2/+1", "above_valence_band_eV": 3.84, "below_conduction_band_eV": 0.9}, {"charges": "+1/0", "above_valence_band_eV": null, "below_conduction_band_eV": null}]}, "ground_state": {"method": "r²SCAN", "program": "our DFT code", "energy_above_hull_meV_per_atom": 74, "magnetic_order": "none"}, "notes_on_the_results": {"notes": ["VASP then ran HSE06 on two of the defect's structures and on the perfect cell, with the atoms held. Those are the states that were stable in r²SCAN or might become so, and the hybrid hasn't tested any other charge. The valence-band top is the perfect cell's highest level, moved by r²SCAN's step from its k-point to the true top, and the gap of 4.7 eV is HSE06's by our DFT code.", "As the Fermi level rises through the gap, the defect's charge goes from +2 to +1, then 0. (+2/+1) lies 3.84 eV above the valence-band top and 0.90 eV below the conduction-band bottom. (+1/0) isn't settled: at a charge of 0, a further electron may well be held like the one before it, but this method can't show by how much. It isn't known whether the defect can turn negative.", "Counting from the valence-band top, the study from r²SCAN's energies, in the same gap, has (+2/+1) at 3.39 eV; (+1/0) not settled. That study's energy at a charge of +1 isn't plain r²SCAN's, whose self-interaction tends to spread a carrier. The trapped electron's energy is taken from its orbital, as calculated in the same structure without that carrier.", "At a charge of +2, it has 6 O at 2.38 to 2.77 Å. At a charge of +1, with one unpaired electron and 92% of the atoms' spin on one Ti, it has 6 O at 2.38 to 2.79 Å.", "With self-interaction taken out, the study in r²SCAN traps an electron 1.36 eV from the conduction-band bottom, at a charge of +1. Methods can differ by half an eV or more on such a carrier, even on one structure."], "on_the_method": {"known_error": "This sort of defect wasn't checked systematically, but donors' levels deeper than 0.1 eV were 0.3 eV from measured ones on average, and anion vacancies' 0.5 eV."}}, "run_times": {"this_property": ["Our DFT code, r²SCAN single point (15 atoms, 4×4×4 k-mesh): 6 s on 4 vCPUs (AMD EPYC).", "Our DFT code, HSE06 single point with band energies (15 atoms, 3×3×3 k-mesh, bands at 1 k-point): 20 s on 16 vCPUs (AMD EPYC).", "Our DFT code, r²SCAN single point with band energies (15 atoms, 4×4×4 k-mesh, bands at 4 k-points): 7 s on 4 vCPUs (AMD EPYC).", "Our DFT code, r²SCAN DFPT Γ-point phonons, permittivity and Born charges with their ground state (15 atoms, 4×4×4 k-mesh, further k-points of its own for the field's response): 46 s on 16 vCPUs (AMD EPYC).", "pydefect, finite-size charge corrections, 12 runs: 2 to 3 s each on 4 vCPUs (AMD EPYC), summing to 30 s.", "Its runs, timed or not, include those on the perfect crystal, and the semilocal search for the defect's structures."]}}